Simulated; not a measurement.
{"formula": "Fe2IrGa", "space_group": "F-43m", "property": "relaxed structure and formation energy", "method": {"name": "r²SCAN", "program": "dft", "known_error": "On magnetic metals in our tests, it missed measured formation enthalpies by 0.08 eV per atom and volumes by 2% on average. Its competing phases and elements may have used any of our builds. Put on one zero, their energies agreed within 0.13 meV per atom in nine of ten, but about one magnetic run in fifty ended in another state."}, "notes": ["A learned potential took the relaxation's first steps, and DFT finished it. No distortion of lower symmetry was looked for, except any that an order of spins or orbitals brings, so the crystal may be unstable against one.", "The values with spin–orbit coupling rest on a further run, with no atom moved and the spins started along c. All the others leave it out.", "The hull is built from a list of measured and predicted phases of these elements, in the same method. Most of those were relaxed by a learned potential and then loosely by DFT, which in a few left the potential's cell as it was.", "In our tests the cohesive energies of 22 transition metals missed by 0.4 eV per atom on average, and a compound carries its elements' errors in proportion.", "The states at the Fermi level are averaged over about 0.1 eV.", "A label such as Fe1 counts that element's sites, in the structure's order.", "The formation energy is relative to ferromagnetic bcc Fe, fcc Ir and α-Ga.", "Our list of phases has no other structure of this formula, so none was compared.", "r²SCAN puts the magnetic metals Cr, Fe and Co too low in energy beside many of their compounds, so one that has been made can seem unstable, most of all where that element is among its competing phases. In our tests, the formation energies of CoSb, Co₂P, Zr₂Co, HfCo₂, FeGe, FeSi and Cr₃Si lay about 0.1 to 0.2 eV per atom above measured ones, but those of Pt's alloys with Cr or Fe (CrPt₃, FePt, FePt₃ and Fe₃Pt) lay about as far below.", "r²SCAN can give a metal moments that are too large, or that the real one lacks, and can choose the wrong order."], "structure": {"cell": {"a": 5.919}, "sites": [["Fe", "4a", 0, 0, 0], ["Fe", "4c", 0.25, 0.25, 0.25], ["Ir", "4b", 0.5, 0.5, 0.5], ["Ga", "4d", 0.75, 0.75, 0.75]], "relaxed_in": "r²SCAN", "before_relaxation": {"source": "a calculated one from the Open Quantum Materials Database", "space_group": "F-43m", "cell": {"a": 5.928}, "sites": [["Fe", "4a", 0, 0, 0], ["Fe", "4c", 0.25, 0.25, 0.25], ["Ir", "4b", 0.5, 0.5, 0.5], ["Ga", "4d", 0.75, 0.75, 0.75]]}}, "values": {"formation_energy_eV_per_atom": -0.257, "energy_above_hull_meV_per_atom": 22, "cohesive_energy_eV_per_atom": 5.08, "band_gap_eV": 0.0, "states_at_fermi_level_per_eV_per_atom": 0.63, "unenhanced_sommerfeld_coefficient_mJ_per_K2_per_mol_of_atoms": 1.48, "density_g_per_cm3": 11.97, "volume_Å3_per_atom": 12.96, "magnetic_order": "ferromagnetic", "kind_of_order_is_decided_in_this_method": true, "net_moment_μB_per_formula_unit": 5.78, "formation_energy_with_spin_orbit_eV_per_atom": -0.252, "band_gap_with_spin_orbit_eV": 0.0, "states_at_fermi_level_with_spin_orbit_per_eV_per_atom": 0.61, "dimensions_of_bonding": 3, "is_polar": false, "nearest_neighbours_Å": {"Fe–Fe": 2.56, "Fe–Ga": 2.56, "Fe–Ir": 2.56}, "neighbours": {"Fe1": "4 Fe at 2.56 Å, 4 Ga at 2.56 Å and 6 Ir at 2.96 Å", "Fe2": "4 Ir at 2.56 Å, 4 Fe at 2.56 Å and 6 Ga at 2.96 Å", "Ir": "10 Fe (4 at 2.56 and 6 at 2.96 Å) and 4 Ga at 2.56 Å", "Ga": "10 Fe (4 at 2.56 and 6 at 2.96 Å) and 4 Ir at 2.56 Å"}, "lowest_mixture_of_other_formulas": [{"formula": "Fe13Ir3", "space_group": "P4/mmm", "share_of_atoms": 0.4, "formation_energy_eV_per_atom": -0.133, "structure_is_by_analogy": true}, {"formula": "Ir3Ga5", "space_group": "P-4n2", "share_of_atoms": 0.4, "formation_energy_eV_per_atom": -0.517, "structure_is_from": "the Materials Project"}, {"formula": "Fe7Ir", "space_group": "Im-3m", "share_of_atoms": 0.2, "formation_energy_eV_per_atom": -0.096, "structure_is_by_analogy": true}], "energy_above_that_mixture_meV_per_atom": 22}, "notes_on_the_results": {"notes": ["The relaxed crystal is itself among the listed phases, one from OQMD."]}, "run_times": {"relaxation_and_ground_state": ["The learned potential PET-OMat, first guess at the structure, which DFT may not use (4 atoms): 10 s on 4 vCPUs (Intel Xeon).", "r²SCAN single point, 12 runs: from 5 s (4 atoms, 1,024 k-points, light settings) to 83 s (16 atoms, 256 k-points, spin-polarised, light settings) on 4 vCPUs, summing to 5.1 min.", "r²SCAN relaxation, 5 runs (spin-polarised): from 6 s (4 atoms, 9×9×9 k-mesh, 4 steps) to 36 s (16 atoms, 256 k-points, 5 steps) on 4 vCPUs, summing to 1.8 min.", "r²SCAN single point (4 atoms, 1,024 k-points, spin-polarised, light settings): 15 s on 4 vCPUs (Intel Xeon Platinum 8375C).", "r²SCAN single point with band energies (4 atoms, 16×16×16 k-mesh, bands at 145 k-points, spin-polarised): 15 s on 16 vCPUs (Intel Xeon).", "r²SCAN single point with density of states (4 atoms, 14×14×14 k-mesh, spin-polarised): 11 s on 4 vCPUs (Intel Xeon 6975P-C).", "r²SCAN+SOC single point with density of states (4 atoms, 14×14×14 k-mesh): 4.9 min on 4 vCPUs (Intel Xeon 6975P-C).", "Together these used 54 vCPU-minutes."]}}